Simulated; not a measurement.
{"formula": "Tl2ZnV3F12", "space_group": "C2/m", "property": "electric field gradients and quadrupole couplings", "method": {"name": "r²SCAN+U (U = 1 eV on V)", "program": "dft", "known_error": "In our tests on 74 crystals, none a known magnet or with a U, 83 quadrupole couplings lay typically 10% from the measured ones, but small ones can be far off, and in four salts with nearly degenerate d orbitals Fe's Mössbauer splittings were mostly 1.6 to 3 times too large."}, "notes": ["The gradients are for atoms at rest. Vzz is the tensor's principal value of largest size. A coupling is the size of eQVzz/h, for the isotope's tabulated quadrupole moment Q (Stone, IAEA, INDC(NDS)-0833, 2021). A site's number counts its element's sites in the structure's order.", "Spin–orbit coupling is left out, which can move the gradients at and beside Tl. In our tests it moved some heavy elements' by next to nothing, and Bi's in Bi₂Se₃ by over half.", "We haven't compared a gradient at Tl with measurement, so the known error doesn't cover it.", "The gradients are those of the magnetic state, whose order, uneven filling of the orbitals or slight distortion can give a site a gradient or an asymmetry that the structure's symmetry forbids. Where it makes a site's atoms differ, the largest is given. An NQR line leaves out the hyperfine field of that order, which would split it.", "The remaining notes are on the crystal's structure and ground state.", "r²SCAN+U can choose the wrong magnetic order, or give one to a crystal that really has none.", "With a U, an order of the d orbitals can distort a crystal far more than it really does."], "caution": "Some of these results are doubtful; see the notes after them.", "structure": {"cell": {"a": 12.769, "b": 7.335, "c": 7.408, "beta": 124.96}, "sites": [["Tl", "4i", 0.3469, 0, 0.6723], ["Zn", "2a", 0, 0, 0], ["V", "2c", 0, 0, 0.5], ["V", "4e", 0.25, 0.25, 0], ["F", "4i", 0.0676, 0, 0.3267], ["F", "4i", 0.3183, 0, 0.0581], ["F", "8j", 0.1254, 0.188, 0.6811], ["F", "8j", 0.1275, 0.1986, 0.0802]], "relaxed_in": "r²SCAN+U (U = 1 eV on V)", "starting_structure": "a calculated one from the Alexandria database"}, "values": {"sites": {"Tl": {"Vzz_1e21_V_per_m2": 3.89, "asymmetry": 0.55}, "Zn": {"Vzz_1e21_V_per_m2": 2.71, "asymmetry": 0.34, "isotope": "67Zn", "quadrupole_coupling_size_MHz": 7.99, "highest_NQR_line_MHz": 2.34}, "V1": {"Vzz_1e21_V_per_m2": -7.99, "asymmetry": 0.14, "Vzz_axis": "at 85° to its shortest bond (to F)", "isotope": "51V", "quadrupole_coupling_size_MHz": 10.0, "highest_NQR_line_MHz": 2.15}, "V2": {"Vzz_1e21_V_per_m2": -4.21, "asymmetry": 0.22, "Vzz_axis": "at 84° to its shortest bond (to F)", "isotope": "51V", "quadrupole_coupling_size_MHz": 5.3, "highest_NQR_line_MHz": 1.13}, "F1": {"Vzz_1e21_V_per_m2": 6.61, "asymmetry": 0.17}, "F2": {"Vzz_1e21_V_per_m2": 5.7, "asymmetry": 0.27}, "F3": {"Vzz_1e21_V_per_m2": 7.5, "asymmetry": 0.3}, "F4": {"Vzz_1e21_V_per_m2": 6.26, "asymmetry": 0.92}}}, "ground_state": {"method": "r²SCAN+U", "program": "dft", "energy_above_hull_meV_per_atom": 11, "magnetic_order": "ferromagnetic", "kind_of_order_is_decided_in_this_method": false}, "notes_on_the_results": {"notes": ["By Löwdin's projections, V1's d orbitals hold 3.08 electrons, and dxy + dx²−y² − (dxz + dyz)/2 − dz² is −0.57, with z along the axis of Vzz; V2's d orbitals hold 3.26 electrons, and dxy + dx²−y² − (dxz + dyz)/2 − dz² is −0.33, with z along the axis of Vzz. These counts move charge from anions to cations, so they compare only between sites with like neighbours, and to about 0.03 electron. A positive imbalance makes Vzz more positive, but uneven p orbitals, which aren't counted, often outweigh it.", "At Tl, Zn, F1, F2, F3 and F4, a coarser mesh of k-points may change the gradient by up to a quarter, or by 0.04 × 10²¹ V/m² where it is small.", "Where the asymmetry is near 1, Vzz's sign and axis say little.", "The remaining notes are on the crystal's structure and ground state.", "The crystal's relaxation began in space group R-3m with 18 atoms in the primitive cell, and didn't keep that symmetry.", "The magnetic order is undecided, since an order that lay near or below parallel spins in rougher runs has no final run on this structure.", "The electrons with a U may settle in several states, and this is the lowest that a search found in this cell.", "The crystal comes out as a metal with its U, which suits insulators: a U favours moments, and an order of charges or orbitals that would open a gap can be missed."]}, "run_times": {"this_property": ["r²SCAN+U single point with electric field gradients, 2 runs (18 atoms, spin-polarised): 87 s (300 k-points) and 3.0 min (700 k-points) on 16 vCPUs (Intel Xeon).", "r²SCAN+U single point (18 atoms, 400 k-points, spin-polarised): 2.8 min on 16 vCPUs (Intel Xeon).", "Together these used 1.9 vCPU-hours."]}}